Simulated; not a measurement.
{"formula": "Ti4SnC2S", "space_group": "P-6m2", "property": "relaxed structure and formation energy", "method": {"name": "r²SCAN", "program": "dft", "known_error": "On alloys and other crystals with few anions or none in our tests, it missed measured formation enthalpies by 0.05 eV per atom and volumes by 1.5% on average. Its competing phases and elements may have used any of our builds. Put on one zero, their energies agreed within 0.13 meV per atom in nine of ten, but about one magnetic run in fifty ended in another state."}, "notes": ["A learned potential took the relaxation's first steps, and DFT finished it. No distortion of lower symmetry was looked for, except any that an order of spins or orbitals brings, so the crystal may be unstable against one.", "The values with spin–orbit coupling rest on a further run, with no atom moved. All the others leave it out.", "The hull is built from a list of measured and predicted phases of these elements, in the same method. Most of those were relaxed by a learned potential and then loosely by DFT, which in a few left the potential's cell as it was.", "In our tests the cohesive energies of 22 transition metals missed by 0.4 eV per atom on average, and a compound carries its elements' errors in proportion.", "The states at the Fermi level are averaged over about 0.1 eV.", "A label such as Ti1 counts that element's sites, in the structure's order.", "Our list of phases has no other structure of this formula, so none was compared."], "structure": {"cell": {"a": 3.179, "c": 12.49}, "sites": [["Ti", "2g", 0, 0, 0.3647], ["Ti", "2h", "1/3", "2/3", 0.1857], ["Sn", "1a", 0, 0, 0], ["C", "2i", "2/3", "1/3", 0.273], ["S", "1d", "1/3", "2/3", 0.5]], "relaxed_in": "r²SCAN", "before_relaxation": {"source": "a calculated one from the Open Quantum Materials Database", "space_group": "P-6m2", "cell": {"a": 3.184, "c": 12.522}, "sites": [["Ti", "2g", 0, 0, 0.365], ["Ti", "2h", "1/3", "2/3", 0.186], ["Sn", "1a", 0, 0, 0], ["C", "2i", "2/3", "1/3", 0.273], ["S", "1d", "1/3", "2/3", 0.5]]}}, "values": {"formation_energy_eV_per_atom": -1.115, "energy_above_hull_meV_per_atom": 0, "cohesive_energy_eV_per_atom": 6.14, "band_gap_eV": 0.0, "states_at_fermi_level_per_eV_per_atom": 0.45, "unenhanced_sommerfeld_coefficient_mJ_per_K2_per_mol_of_atoms": 1.06, "density_g_per_cm3": 5.56, "volume_Å3_per_atom": 13.66, "magnetic_order": "none", "formation_energy_with_spin_orbit_eV_per_atom": -1.115, "band_gap_with_spin_orbit_eV": 0.0, "states_at_fermi_level_with_spin_orbit_per_eV_per_atom": 0.45, "dimensions_of_bonding": 3, "is_polar": false, "nearest_neighbours_Å": {"Ti–C": 2.13, "Ti–S": 2.49, "Ti–Sn": 2.96}, "neighbours": {"Ti1": "3 C at 2.16 Å, 3 S at 2.49 Å and 10 Ti (3 at 2.89, 6 at 3.18 and 1 at 3.38 Å) [TiC₃S₃ octahedron, angles 79 to 95°]", "Ti2": "3 C at 2.13 Å, 9 Ti (3 at 2.89 and 6 at 3.18 Å) and 3 Sn at 2.96 Å", "Sn": "6 Ti at 2.96 Å and 6 Sn at 3.18 Å [anticuboctahedron]", "C": "6 Ti (3 at 2.13 and 3 at 2.16 Å)", "S": "6 Ti at 2.49 Å"}, "lowest_mixture_of_other_formulas": [{"formula": "Ti2CS", "space_group": "P6_3/mmc", "share_of_atoms": 0.5, "formation_energy_eV_per_atom": -1.427, "structure_is_from": "the Materials Project"}, {"formula": "Ti2SnC", "space_group": "P6_3/mmc", "share_of_atoms": 0.5, "formation_energy_eV_per_atom": -0.8, "structure_is_from": "the Materials Project"}], "energy_above_that_mixture_meV_per_atom": -1}, "notes_on_the_results": {"notes": ["Through its 3 C and 3 S, Ti1 shares a face with 1 Ti, edges with 9 Ti, and corners with 9 Ti (Ti–C/S–Ti 137 to 179°). Through its 3 C, Ti2 shares edges with 3 Ti, and corners with 9 Ti (Ti–C–Ti 96 to 179°). That count leaves out Sn.", "The formation energy is relative to ω-Ti (lower in r²SCAN than its usual form), grey Sn, graphite and orthorhombic S₈.", "The relaxed crystal is itself among the listed phases, one from our own calculations.", "No lower state came from starting with parallel spins."]}, "run_times": {"relaxation_and_ground_state": ["The learned potential PET-MAD, first guess at the structure, which DFT may not use (8 atoms): 10 s on 4 vCPUs (Intel Xeon).", "r²SCAN single point, 5 runs (8 atoms): from 10 s (363 k-points, light settings) to 18 s (363 k-points, spin-polarised, light settings) on 4 vCPUs (AMD EPYC), summing to 72 s.", "r²SCAN relaxation (8 atoms, 432 k-points, 5 steps): 18 s on 4 vCPUs (AMD EPYC).", "r²SCAN relaxation (8 atoms, 1,024 k-points, 5 steps): 16 s on 16 vCPUs (AMD EPYC).", "r²SCAN single point with band energies (8 atoms, 576 k-points, bands at 204 k-points): 31 s on 4 vCPUs (AMD EPYC).", "r²SCAN single point with density of states (8 atoms, 243 k-points, 1,944-point k-mesh for the density of states): 16 s on 4 vCPUs (AMD EPYC).", "r²SCAN+SOC single point with density of states (8 atoms, 243 k-points, 1,944-point k-mesh for the density of states): 21 s on 16 vCPUs (AMD EPYC).", "Together these used 20 vCPU-minutes."]}}